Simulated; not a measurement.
{"formula": "CoPt", "space_group": "Pmma", "property": "relaxed structure and formation energy", "method": {"name": "r²SCAN", "program": "our DFT code", "known_error": "On magnetic metals in our tests, it missed measured formation enthalpies by 0.08 eV per atom and volumes by 2% on average. Its competing phases and elements may have used one too. Put on one zero, their energies agreed within 0.13 meV per atom in nine of ten, but about one magnetic run in fifty ended in another state."}, "notes": ["A learned potential took the relaxation's first steps, and DFT finished it. No distortion of lower symmetry was looked for, except any that an order of spins or orbitals brings, so the crystal may be unstable against one.", "The values with spin–orbit coupling rest on a further run, with no atom moved and the spins started along c. All the others leave it out. In our tests on six compounds, our DFT code and VASP differed by 0.01 eV per atom on average in the coupling's effect on the formation energy.", "The hull is built from a list of measured and predicted phases of these elements, in the same method. Most of those were relaxed by a learned potential and then loosely by DFT, which in a few left the potential's cell as it was.", "In our tests the cohesive energies of 22 transition metals missed by 0.4 eV per atom on average, and a compound carries its elements' errors in proportion.", "The states at the Fermi level are averaged over about 0.1 eV.", "The formation energy is relative to ferromagnetic fcc Co (lower in r²SCAN than its usual form) and fcc Pt.", "r²SCAN puts the magnetic metals Cr, Fe and Co too low in energy beside many of their compounds, so one that has been made can seem unstable, most of all where that element is among its competing phases. In our tests, the formation energies of CoSb, Co₂P, Zr₂Co, HfCo₂, FeGe, FeSi and Cr₃Si lay about 0.1 to 0.2 eV per atom above measured ones, but those of Pt's alloys with Cr or Fe (CrPt₃, FePt, FePt₃ and Fe₃Pt) lay about as far below.", "r²SCAN can give a metal moments that are too large, or that the real one lacks, and can choose the wrong order."], "structure": {"cell": {"a": 4.288, "b": 2.686, "c": 4.639}, "sites": [["Co", "2e", 0.25, 0, 0.1611], ["Pt", "2f", 0.25, 0.5, 0.6788]], "relaxed_in": "r²SCAN", "before_relaxation": {"source": "a calculated one from the Open Quantum Materials Database", "space_group": "Pmma", "cell": {"a": 4.309, "b": 2.723, "c": 4.57}, "sites": [["Co", "2e", 0.25, 0, 0.1667], ["Pt", "2f", 0.25, 0.5, 0.6809]]}}, "values": {"formation_energy_eV_per_atom": -0.134, "energy_above_hull_meV_per_atom": 4, "cohesive_energy_eV_per_atom": 5.34, "band_gap_eV": 0.0, "states_at_fermi_level_per_eV_per_atom": 0.66, "unenhanced_sommerfeld_coefficient_mJ_per_K2_per_mol_of_atoms": 1.57, "density_g_per_cm3": 15.79, "volume_Å3_per_atom": 13.36, "magnetic_order": "ferromagnetic", "kind_of_order_is_decided_in_this_method": true, "net_moment_μB_per_formula_unit": 2.56, "formation_energy_with_spin_orbit_eV_per_atom": -0.123, "band_gap_with_spin_orbit_eV": 0.0, "states_at_fermi_level_with_spin_orbit_per_eV_per_atom": 0.7, "dimensions_of_bonding": 3, "is_polar": false, "nearest_neighbours_Å": {"Co–Pt": 2.61}, "neighbours": {"Co": "8 Pt (2 at 2.61, 4 at 2.64 and 2 at 2.75 Å) and 4 Co (2 at 2.61 and 2 at 2.69 Å) [anticuboctahedron]", "Pt": "8 Co (2 at 2.61, 4 at 2.64 and 2 at 2.75 Å) and 4 Pt (2 at 2.69 and 2 at 2.71 Å) [anticuboctahedron]"}, "lowest_mixture_of_other_formulas": [{"formula": "CoPt2", "space_group": "I4/mmm", "share_of_atoms": 0.6, "formation_energy_eV_per_atom": -0.152, "structure_is_from": "Alexandria"}, {"formula": "Co3Pt", "space_group": "P6_3/mmc", "share_of_atoms": 0.4, "formation_energy_eV_per_atom": -0.117, "structure_is_from": "the Materials Project"}], "energy_above_that_mixture_meV_per_atom": 4}, "measured": ["Measured on CoPt (P4/mmm): band gap 0 eV (metallic, no gap).", "Measured on CoPt (P4/mmm): density 15.5 g/cm³.", "Measured on PtCo (P4/mmm): density 15.5 g/cm³ (equiatomic permanent-magnet alloy).", "Measured on PtCo (phase not stated): density 15.74 g/cm³ (annealed, partially ordered).", "Measured on CoPt (P4/mmm): formation enthalpy -25 kJ/mol (thermochemical compilation).", "Measured on CoPt (P4/mmm): formation enthalpy -25 kJ/mol, or -0.13 eV/atom (thermochemical compilation).", "Measured on CoPt (tetragonal, P4/mmm): saturation moment per atom 1.18 μB (low temperature).", "Measured on CoPt (L1_0, P4/mmm): saturation moment per atom 0.95 μB (sample only partially ordered, neutron diffraction).", "Measured on CoPt (P4/mmm): volume 13.34 Å³/atom (diffraction)."], "notes_on_the_results": {"notes": ["Another structure of this formula, a measured one (COD 1525472) in space group P4/mmm, lies 2 meV per atom below the crystal, which counts as a tie, and has nearly the same volume."]}, "run_times": {"relaxation_and_ground_state": ["The learned potential PET-OMat, first guess at the structure, which DFT may not use (4 atoms): 9 s on 4 vCPUs (AMD EPYC).", "Our DFT code, r²SCAN single point, 14 runs: from 6 s (4 atoms, 168 k-points, spin-polarised) to 24 s (8 atoms, 420 k-points, spin-polarised, light settings) on 4 vCPUs (AMD EPYC), summing to 3.1 min.", "Our DFT code, r²SCAN single point, 6 runs (spin-polarised): from 12 s (8 atoms, 448 k-points, light settings) to 18 s (16 atoms, 210 k-points, light settings) on 16 vCPUs (AMD EPYC), summing to 87 s.", "Our DFT code, r²SCAN relaxation, 6 runs (spin-polarised): from 14 s (4 atoms, 672 k-points, 6 steps) to 44 s (8 atoms, 360 k-points, 12 steps) on 16 vCPUs (AMD EPYC), summing to 2.5 min.", "Our DFT code, r²SCAN single point (4 atoms, 840 k-points, spin-polarised, light settings): 17 s on 4 vCPUs (AMD EPYC).", "Our DFT code, r²SCAN single point with band energies (4 atoms, 3,740 k-points, bands at 624 k-points, spin-polarised): 18 s on 16 vCPUs (AMD EPYC).", "Our DFT code, r²SCAN single point with density of states (4 atoms, 2,744 k-points, spin-polarised): 17 s on 16 vCPUs (AMD EPYC).", "Our DFT code, r²SCAN+SOC single point with density of states (4 atoms, 2,744 k-points): 2.7 min on 16 vCPUs (AMD EPYC).", "Together these used 2.2 vCPU-hours."]}}